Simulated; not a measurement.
{"formula": "Cd", "space_group": "P6_3/mmc", "property": "relaxed structure and ground state", "method": {"name": "MS2", "program": "VASP 6.6.1", "in_general": "The crystal is relaxed with density functional theory in VASP, a plane-wave PAW code, using MS2, a meta-GGA functional, with spin. DFT starts from a learned potential's guess (PET-MAD or PET-OMat) where that lies near the starting structure, and from the starting structure too where the guess goes far. A few collinear magnetic orders are tried wherever a moment survives, and the relaxation keeps the starting symmetry unless such an order lowers it. All this is at 0 K, for perfectly ordered crystals, without zero-point energy, spin–orbit coupling, a Hubbard U or long-range dispersion forces. VASP gives the energies, forces and stresses, and our own optimiser moves the atoms and the cell, with the stress corrected for the finite cutoff. In our tests, runs on one structure settled in states up to 0.17 eV per atom apart, and volumes were up to 8% too small."}, "structure": {"cell": {"a": 2.945, "c": 5.567}, "sites": [["Cd", "2c", "1/3", "2/3", 0.25]], "relaxed_in": "MS2", "starting_structure": "a measured one from the Crystallography Open Database", "before_relaxation": {"space_group": "P6_3/mmc", "cell": {"a": 2.979, "c": 5.618}, "sites": [["Cd", "2c", "1/3", "2/3", 0.25]]}}, "values": {"volume_Å3_per_atom": 20.91, "density_g_per_cm3": 8.93, "formation_energy_eV_per_atom": 0.0, "band_gap_eV": 0.0, "magnetic_order": "none"}, "measured": ["Measured at an unlisted temperature: a = 2.979 Å and c = 5.618 Å (Wyckoff, Crystal Structures, volume 1, 1963; COD 9008490). The relaxed volume is 3.2% smaller."], "notes_on_the_results": {"notes": ["Relaxed Cd: space group P6_3/mmc, 2 atoms in the primitive cell, 20.91 Å³ per atom, 8.93 g/cm³", "Neighbours: Cd has 12 Cd (6 at 2.95 and 6 at 3.26 Å) [anticuboctahedron].", "Formation energy: 0.000 eV per atom, from hcp Cd (space group P6_3/mmc).", "Magnetism: no moments. No lower state came from starting with parallel spins.", "Band gap (MS2): none, so it is a metal. The density of states at the Fermi level, averaged over about 0.1 eV, is 0.20 per eV per atom."]}, "run_times": {"this_calculation": ["VASP, MS2 single point, 3 runs (2 atoms, light settings): from 18 s (108 k-points, spin-polarised) to 40 s (1,183 k-points, spin-polarised) on 4 vCPUs, summing to 79 s.", "The learned potential PET-OMat, finite-difference Hessian to precondition DFT's relaxation, 3 runs (2 atoms): 7 to 8 s each on 4 vCPUs (Intel Xeon), summing to 23 s.", "VASP, MS2 relaxation, 2 runs (2 atoms): 2.5 min (1,352 k-points, 5 steps) and 4.6 min (1,372 k-points, 9 steps) on 4 vCPUs.", "VASP, MS2 relaxation (2 atoms, 3,240 k-points, 4 steps): 1.9 min on 16 vCPUs (AMD EPYC).", "VASP, MS2 single point with band energies (2 atoms, 1,183 k-points, bands at 222 k-points): 66 s on 4 vCPUs (Intel Xeon).", "Together these used 71 vCPU-minutes."]}}